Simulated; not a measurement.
{"formula": "TiCu3Zn4", "space_group": "P4/mmm", "property": "electric field gradients and quadrupole couplings", "method": {"name": "r²SCAN", "program": "dft", "known_error": "In our tests on 74 crystals, none a known magnet or with a U, 83 quadrupole couplings lay typically 10% from the measured ones, but small ones can be far off, and in four salts with nearly degenerate d orbitals Fe's Mössbauer splittings were mostly 1.6 to 3 times too large."}, "notes": ["The gradients are for atoms at rest. Vzz is the tensor's principal value of largest size. A coupling is the size of eQVzz/h, for the isotope's tabulated quadrupole moment Q (Stone, IAEA, INDC(NDS)-0833, 2021). A site's number counts its element's sites in the structure's order.", "The gradients are those of the magnetic state, whose order, uneven filling of the orbitals or slight distortion can give a site a gradient or an asymmetry that the structure's symmetry forbids. Where it makes a site's atoms differ, the largest is given. An NQR line leaves out the hyperfine field of that order, which would split it.", "The remaining notes are on the crystal's structure and ground state.", "r²SCAN can give a metal moments that are too large, or that the real one lacks, and can choose the wrong order."], "caution": "Some of these results are doubtful; see the notes after them.", "structure": {"cell": {"a": 3.952, "c": 6.791}, "sites": [["Ti", "1a", 0, 0, 0], ["Cu", "1b", 0, 0, 0.5], ["Cu", "1c", 0.5, 0.5, 0], ["Cu", "1d", 0.5, 0.5, 0.5], ["Zn", "4i", 0, 0.5, 0.2655]], "relaxed_in": "r²SCAN", "starting_structure": "a calculated one from the Alexandria database"}, "values": {"sites": {"Ti": {"Vzz_1e21_V_per_m2": 0.81, "asymmetry": 0.0, "isotope": "49Ti", "quadrupole_coupling_size_MHz": 4.83, "highest_NQR_line_MHz": 1.03}, "Cu1": {"Vzz_1e21_V_per_m2": -0.85, "asymmetry": 0.0, "Vzz_axis": "along c", "isotope": "63Cu", "quadrupole_coupling_size_MHz": 4.53, "highest_NQR_line_MHz": 2.26}, "Cu2": {"Vzz_1e21_V_per_m2": 3.13, "asymmetry": 0.0, "Vzz_axis": "along c", "isotope": "63Cu", "quadrupole_coupling_size_MHz": 16.6, "highest_NQR_line_MHz": 8.32}, "Cu3": {"Vzz_1e21_V_per_m2": 3.28, "asymmetry": 0.0, "Vzz_axis": "along c", "isotope": "63Cu", "quadrupole_coupling_size_MHz": 17.4, "highest_NQR_line_MHz": 8.72}, "Zn": {"Vzz_1e21_V_per_m2": 1.95, "asymmetry": 0.26, "isotope": "67Zn", "quadrupole_coupling_size_MHz": 5.74, "highest_NQR_line_MHz": 1.7}}}, "ground_state": {"method": "r²SCAN", "program": "dft", "energy_above_hull_meV_per_atom": 57, "magnetic_order": "antiferromagnetic"}, "notes_on_the_results": {"notes": ["By Löwdin's projections, Cu1's d orbitals hold 9.80 electrons, and dxy + dx²−y² − (dxz + dyz)/2 − dz² is +0.01, with z along the axis of Vzz; Cu2's d orbitals hold 9.75 electrons, and dxy + dx²−y² − (dxz + dyz)/2 − dz² is −0.02, with z along the axis of Vzz; Cu3's d orbitals hold 9.84 electrons, and dxy + dx²−y² − (dxz + dyz)/2 − dz² is −0.01, with z along the axis of Vzz. These counts move charge from anions to cations, so they compare only between sites with like neighbours, and to about 0.03 electron. A positive imbalance makes Vzz more positive, but uneven p orbitals, which aren't counted, often outweigh it.", "At Ti and Zn, a coarser mesh of k-points may change the gradient by up to a quarter, or by 0.04 × 10²¹ V/m² where it is small."]}, "run_times": {"this_property": ["r²SCAN single point with electric field gradients, 2 runs (16 atoms, spin-polarised): 32 s (486 k-points) and 37 s (864 k-points) on 16 vCPUs (AMD EPYC).", "r²SCAN single point (16 atoms, 484 k-points, spin-polarised): 37 s on 16 vCPUs (AMD EPYC).", "Together these used 28 vCPU-minutes."]}}